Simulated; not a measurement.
{"formula": "AgCuAl2Te4", "space_group": "I-42m", "property": "Seebeck coefficient against doping and temperature", "of": {"carriers": "holes"}, "method": {"name": "Boltzmann equation at a constant relaxation time, on r²SCAN's bands with spin–orbit coupling and without rVV10", "program": "The DFT code and BoltzTraP2 26.3.1", "known_error": "In our tests on 18 doped crystals with gaps under 1 eV in r²SCAN, it missed 76 measured coefficients by 24 μV/K in the median, and nine in ten by under 100."}, "notes": ["BoltzTraP2 interpolated the bands from 163 k-points that symmetry leaves distinct, and misses further points near the edges by about 1 meV.", "Each mass is that of one parabolic band with as many holes and the same conductivity or Seebeck coefficient. Those are of the holes alone, and count the undoped crystal's own among them.", "The values without an axis are for grains of all orientations side by side.", "While one sign of carrier conducts, the coefficient depends on how the relaxation time changes with energy, and not on its length. The second set of values has scattering in proportion to the density of states, which in doped crystals missed measurements by more, nearly always falling short, and sometimes had the wrong sign.", "Doping only moves the Fermi level in the static crystal's bands, which is crude at 10²¹ per cm³. Phonon drag and polarons are left out, and whether the crystal can be so doped or so heated isn't calculated.", "The remaining notes are on the crystal's structure and ground state.", "r²SCAN+rVV10 puts Cu's and Ag's filled d levels too high, so such a compound's gap is typically 0.6 to 1.1 eV too narrow, and can close.", "With spin–orbit coupling a gap in r²SCAN+rVV10 is usually too narrow, so it needn't be nearer the real one than the gap without."], "caution": "Some of these results are doubtful; see the notes after them.", "structure": {"cell": {"a": 6.072, "c": 12.382}, "sites": [["Ag", "2a", 0, 0, 0], ["Cu", "2b", 0, 0, 0.5], ["Al", "4d", 0, 0.5, 0.25], ["Te", "8i", 0.2368, 0.2368, 0.3747]], "relaxed_in": "r²SCAN+rVV10", "starting_structure": "a calculated one from the Alexandria database"}, "values": {"net_doping_per_cm3": [1e+18, 1e+19, 1e+20, 1e+21], "seebeck_coefficient_microvolt_per_K": {"300 K": [383, 212, 112, 43], "600 K": [548, 356, 195, 87], "900 K": [568, 443, 261, 123]}, "seebeck_coefficient_with_scattering_by_density_of_states_microvolt_per_K": {"300 K": [278, 105, 43, 3], "600 K": [413, 224, 91, 13], "900 K": [335, 306, 141, 32]}, "seebeck_coefficient_by_axis_microvolt_per_K": {"a": {"300 K": [375, 204, 113, 44], "600 K": [546, 355, 197, 91], "900 K": [566, 446, 265, 129]}, "c": {"300 K": [406, 230, 111, 39], "600 K": [554, 360, 190, 75], "900 K": [572, 435, 250, 106]}}, "conductivity_over_relaxation_time_1e18_per_ohm_m_s": {"300 K": [0.059, 0.53, 4.2, 36], "600 K": [0.045, 0.45, 4.1, 35], "900 K": [0.043, 0.4, 3.8, 32]}, "conductivity_over_relaxation_time_by_axis_1e18_per_ohm_m_s": {"a": {"300 K": [0.066, 0.57, 4.3, 38], "600 K": [0.048, 0.47, 4.3, 38], "900 K": [0.046, 0.42, 4.1, 35]}, "c": {"300 K": [0.046, 0.44, 4.0, 30], "600 K": [0.04, 0.4, 3.7, 29], "900 K": [0.037, 0.35, 3.4, 26]}}, "undoped_seebeck_coefficient_microvolt_per_K": {"600 K": -419, "900 K": -292}, "undoped_seebeck_coefficient_with_scattering_by_density_of_states_microvolt_per_K": {"600 K": -642, "900 K": -437}, "undoped_seebeck_coefficient_by_axis_microvolt_per_K": {"a": {"600 K": -440, "900 K": -315}, "c": {"600 K": -362, "900 K": -227}}, "undoped_conductivity_over_relaxation_time_1e18_per_ohm_m_s": {"600 K": 0.00049, "900 K": 0.02}, "undoped_conductivity_over_relaxation_time_by_axis_1e18_per_ohm_m_s": {"a": {"600 K": 0.00054, "900 K": 0.022}, "c": {"600 K": 0.0004, "900 K": 0.016}}, "undoped_carriers_of_each_sign_per_cm3": {"600 K": 2900000000000000.0, "900 K": 1.4e+17}, "fermi_level_below_the_valence_band_top_eV": {"300 K": [-0.04, 0.02, 0.13, 0.36], "600 K": [-0.17, -0.05, 0.1, 0.34], "900 K": [-0.33, -0.15, 0.04, 0.31]}, "conductivity_mass_in_electron_masses": {"300 K": [0.48, 0.53, 0.67, 0.79], "600 K": [0.62, 0.63, 0.69, 0.82], "900 K": [0.7, 0.71, 0.74, 0.87]}, "seebeck_mass_in_electron_masses": {"300 K": [0.42, 0.49, 0.89, 1.4], "600 K": [0.76, 0.8, 0.99, 1.5], "900 K": [1.0, 1.0, 1.1, 1.5]}, "highest_power_factor_over_relaxation_time_1e10_W_per_m_K2_s": {"300 K": 6.5, "600 K": 26, "900 K": 49}, "doping_at_that_power_factor_per_cm3": {"300 K": 1e+21, "600 K": 1e+21, "900 K": 1e+21}, "seebeck_coefficient_at_that_power_factor_microvolt_per_K": {"300 K": 43, "600 K": 87, "900 K": 123}, "with_a_coefficient_of_at_least_100_microvolt_per_K": {"highest_power_factor_over_relaxation_time_1e10_W_per_m_K2_s": {"300 K": 5.8, "600 K": 24}, "doping_at_that_power_factor_per_cm3": {"300 K": 1e+20, "600 K": 6e+20}, "seebeck_coefficient_at_that_power_factor_microvolt_per_K": {"300 K": 101, "600 K": 101}}, "gap_of_these_bands_eV": 0.89}, "ground_state": {"method": "r²SCAN+rVV10", "program": "dft", "energy_above_hull_meV_per_atom": 22, "magnetic_order": "none"}, "notes_on_the_results": {"notes": ["The undoped crystal's own electrons and holes change the coefficient by 10 μV/K or more up to 10¹⁸ per cm³ at 900 K, and the second set's often at heavier doping and lower temperature too. Those values hang on the gap, and on giving electrons and holes the same relaxation time. r²SCAN usually makes a gap too narrow. HSE06 gives these bands a gap of 1.30 eV.", "The bands have a gap of 0.89 eV, against a gap of 1.05 eV without spin–orbit coupling.", "Within 0.3 eV of their top, the valence bands have maxima at Γ (one valley) and at Γ (one valley, 0.15 eV lower).", "The undoped values hang on the gap, and the coefficient above all on the assumption that electrons and holes have the same relaxation time. At 600 K they hold only for a perfect crystal, since a real one's defects can outnumber so few carriers. At 300 K the gap is too wide for the sums to give them.", "The highest power factor is sought among the dopings of 10¹⁷ to 10²¹ per cm³ that give the coefficient the carriers' own sign, and leave the Fermi level within 0.5 eV of the gap. At 300, 600 and 900 K it is still rising at one of those limits. At 300 and 600 K its coefficient is under 100 μV/K in size, so the carriers' own conduction of heat would leave a poor thermoelectric."]}, "run_times": {"this_property": ["r²SCAN single point, 2 runs (8 atoms): 7 s (36 k-points) and 14 s (200 k-points) on 4 vCPUs (AMD EPYC).", "r²SCAN single point with band energies, 2 runs (8 atoms, 36 k-points): 10 s (bands at 14 k-points) and 15 s (bands at 49 k-points) on 4 vCPUs (AMD EPYC).", "r²SCAN+SOC single point with band energies, 3 runs (8 atoms, 36 k-points): from 13 s (bands at 27 k-points) to 31 s (bands at 91 k-points) on 16 vCPUs (AMD EPYC), summing to 71 s.", "r²SCAN+SOC single point with band energies (8 atoms, 36 k-points, bands at 3 k-points): 16 s on 4 vCPUs (AMD EPYC).", "BoltzTraP2, band interpolation and Boltzmann transport (8 atoms, 16 bands, 163 irreducible k-points): 9 s on 4 vCPUs (Intel Xeon).", "BoltzTraP2, band interpolation and search for valleys (8 atoms, 16 bands, 163 irreducible k-points): 10 s on 4 vCPUs (Intel Xeon).", "Together these used 24 vCPU-minutes."]}}